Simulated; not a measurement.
{"formula": "C4H6N8O4", "space_group": "Fdd2", "property": "Bader charges", "method": {"name": "r²SCAN+rVV10, with Bader's analysis of the density", "program": "our DFT code", "known_error": "In our tests on over 100 crystals, our DFT code's and VASP's mean charges of an element differed by 0.01 e in the median, and by about 0.3 e at most, in perchlorates, where our DFT code's match a calculation with all the electrons."}, "notes": ["Sites are numbered by element in the order of the structure's list, and are given only where an element's atoms differ by 0.05 e or more.", "A Bader charge is not an oxidation state: in a salt it's usually smaller, and in an alloy it also counts how the atoms share the space.", "Our own script averages the atoms' charges, and gives any maximum of the density on a bond between two like atoms of a non-metal or metalloid to those atoms.", "The remaining notes are on the crystal's structure and ground state.", "In a crystal of molecules, the gap in r²SCAN+rVV10 was typically 35 to 45% narrower than by G₀W₀ in our tests."], "values": {"mean_charges_e": {"C": 1.23, "H": 0.4, "O": -0.54, "N": -0.65}, "charges_of_unlike_sites_e": {"C1": 0.74, "C2": 1.72, "H1": 0.56, "H2": 0.12, "H3": 0.54, "N1": -1.29, "N2": 0.65, "N3": -0.66, "N4": -1.27}, "mean_basin_volumes_Å3": {"C": 5.4, "H": 3.1, "O": 15.5, "N": 11.8}}, "structure": {"cell": {"a": 14.369, "b": 27.378, "c": 4.009}, "sites": [["C", "16b", 0.0228, 0.0258, 0], ["C", "16b", 0.116, 0.4708, 0.7828], ["H", "16b", 0.0435, 0.4064, 0.6587], ["H", "16b", 0.0431, 0.0404, 0.7586], ["H", "16b", 0.0945, 0.2935, 0.493], ["O", "16b", 0.0136, 0.344, 0.5225], ["O", "16b", 0.0968, 0.1286, 0.7028], ["N", "16b", 0.0479, 0.4436, 0.6515], ["N", "16b", 0.0501, 0.1629, 0.8133], ["N", "16b", 0.0612, 0.2096, 0.7269], ["N", "16b", 0.1033, 0.0183, 0.2123]], "relaxed_in": "r²SCAN+rVV10", "starting_structure": "a measured one from the Crystallography Open Database"}, "ground_state": {"method": "r²SCAN+rVV10", "program": "our DFT code", "energy_above_hull_meV_per_atom": 432, "magnetic_order": "none"}, "notes_on_the_results": {"notes": ["The remaining notes are on the crystal's structure and ground state.", "Its volume ends 5% smaller than in the measured structure from which it began. The calculation leaves out thermal and zero-point expansion."]}, "run_times": {"this_property": ["Our DFT code, r²SCAN+rVV10 single point with Bader charges (44 atoms, 135 k-points): 31 s on 16 vCPUs (AMD EPYC)."]}}